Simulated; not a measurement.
{"formula": "Ba2Ni3As4", "space_group": "Fmmm", "property": "orbital make-up of the electronic states", "method": {"name": "r²SCAN, with Löwdin's projections of the states", "program": "our DFT code", "known_error": "In our tests on 61 crystals, our DFT code and VASP agreed within 0.05 eV on a centre and 1 point on a share nine times in ten, but another choice of orbitals often changes a share by 10 to 60% of itself, and typically moves a centre by 0.1 eV, or by 0.3 for an early metal's d and 0.7 for a metal's p."}, "notes": ["Our DFT code projects the states on free atoms' orbitals, made orthogonal by Löwdin's method, and our own script averages over energy, so counts and shares are approximate.", "A shell's centre is the mean energy of the middle 80% of its filled states, over all its element's atoms, and its marks are the means around their 10% and 90% points. Its count includes its share of the bonds, so a formally empty shell has one too.", "Energies are from the Fermi level, and states are counted down to −12 eV, or −17 for Ba 5p, As 4s and As 4p. A shell may have gaps between its marks, so its centre is a mean and needn't be a level. Weight in a distant band can pull a mark far out, and the centre too.", "Densities of states are of both spins, and are converged to about 5%, except beside narrow peaks and in dips. Those at the Fermi level are averaged over about 0.1 eV, so beside a steep edge they take in its tail.", "The rest of the states lies in shells that aren't named, such as most elements' outer s, or in no orbital, as between the atoms. Most metals' empty p shells aren't projected on, so their neighbours' counts and shares take in part of that weight.", "The empty d shell of Ba is projected on for the shares, and not for the counts.", "The d shell of Ba is wide enough to take in part of the neighbours' states, so its weight at the Fermi level can be too high.", "These states are calculated without spin–orbit coupling, which would split Ba 5p."], "structure": {"cell": {"a": 5.809, "b": 9.833, "c": 14.384}, "sites": [["Ba", "8i", 0, 0, 0.3477], ["Ni", "4a", 0, 0, 0], ["Ni", "8e", 0.25, 0.25, 0], ["As", "16m", 0, 0.1651, 0.1141]], "relaxed_in": "r²SCAN", "starting_structure": "a calculated one from the Alexandria database"}, "values": {"filled_shells": {"Ba 5p": {"electrons_per_atom": 6.0, "centre_eV": -13.83, "lower_mark_eV": -14.2, "upper_mark_eV": -12.9}, "Ni 3d": {"electrons_per_atom": 8.9, "centre_eV": -1.87, "lower_mark_eV": -3.6, "upper_mark_eV": -0.7}, "As 4s": {"electrons_per_atom": 1.8, "centre_eV": -10.88, "lower_mark_eV": -12.5, "upper_mark_eV": -6.7}, "As 4p": {"electrons_per_atom": 4.0, "centre_eV": -2.97, "lower_mark_eV": -5.4, "upper_mark_eV": -0.7}}, "states_at_the_fermi_level_per_eV_per_atom": 0.5, "mean_states_per_eV_per_atom_in_ranges_from_the_fermi_level": {"−1.5 to 0 eV": 1.06, "−0.3 to 0 eV": 0.61, "0 to 0.3 eV": 0.33, "0 to 1.5 eV": 0.34}, "shares_at_the_fermi_level_percent": {"Ni 3d": 47, "As 4p": 37, "Ba 5d": 12, "As 4s": 1, "the rest": 3}, "states_at_the_fermi_level_per_eV_per_atom_of_its_element": {"Ba 5d": 0.28, "Ni 3d": 0.71, "As 4s": 0.01, "As 4p": 0.42}}, "ground_state": {"method": "r²SCAN", "program": "our DFT code", "energy_above_hull_meV_per_atom": 77, "magnetic_order": "none"}, "notes_on_the_results": {"notes": ["Within 1.5 eV of the Fermi level the density of states, per eV and atom and averaged over about 0.1 eV, is highest (3.26) at −1.30 eV. It stays above half of that from −1.43 to −1.18 eV. Within 1.5 eV of the Fermi level it is lowest (0.16) at +0.60 eV."]}, "run_times": {"this_property": ["Our DFT code, r²SCAN single point with density of states, 2 runs (9 atoms, 8×8×8 k-mesh, 14×14×14 k-mesh for the density of states): 36 to 38 s each on 16 vCPUs (AMD EPYC).", "Of these, the runs added for the analysis of the shells (methods run: r²SCAN) used 9.6 vCPU-minutes.", "Of these, the runs added for the analysis of the Fermi level (methods run: r²SCAN) used 10 vCPU-minutes.", "A calculation may also rest on runs that weren't added for it."]}}